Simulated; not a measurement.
{"formula": "LiEuPSe4", "space_group": "Ama2", "property": "relaxed structure and ground state", "method": {"name": "revPBE", "program": "dft", "in_general": "The crystal is relaxed with density functional theory in a plane-wave PAW code, using revPBE, a GGA functional, with spin. DFT starts from a learned potential's guess (PET-MAD or PET-OMat) where that lies near the starting structure, and from the starting structure too where the guess goes far. A few collinear magnetic orders are tried wherever a moment survives, and the relaxation keeps the starting symmetry unless such an order lowers it. All this is at 0 K, for perfectly ordered crystals, without zero-point energy, spin–orbit coupling, a Hubbard U or long-range dispersion forces."}, "notes": ["Eu's 4f electrons are in the valence. Functionals often place such levels poorly, and we haven't tested revPBE on them."], "structure": {"cell": {"a": 9.375, "b": 10.307, "c": 8.655}, "sites": [["Li", "4a", 0, 0, 0], ["Eu", "4a", 0, 0, 0.4295], ["P", "4b", 0.25, 0.2243, 1.0041], ["Se", "4b", 0.25, 0.0438, 0.1636], ["Se", "4b", 0.25, 0.4137, 0.1346], ["Se", "8c", 0.0535, 0.212, 0.8591]], "relaxed_in": "revPBE", "starting_structure": "a calculated one from the Materials Project", "before_relaxation": {"space_group": "Ama2", "cell": {"a": 9.713, "b": 10.012, "c": 7.593}, "sites": [["Li", "4a", 0, 0, 0], ["Eu", "4a", 0, 0, 0.4746], ["P", "4b", 0.25, 0.2159, 0.9989], ["Se", "4b", 0.25, 0.0291, 0.1695], ["Se", "4b", 0.25, 0.3995, 0.1691], ["Se", "8c", 0.0569, 0.213, 0.8348]]}}, "values": {"volume_Å3_per_atom": 29.87, "density_g_per_cm3": 4.02, "formation_energy_eV_per_atom": -0.866, "band_gap_eV": 0.19, "least_direct_gap_eV": 0.19, "magnetic_order": "antiferromagnetic", "net_spin_moment_μB_per_formula_unit": 0.0, "largest_atomic_spin_moment_μB": 6.81}, "notes_on_the_results": {"notes": ["Relaxed LiEuPSe₄: space group Ama2, 14 atoms in the primitive cell, 29.87 Å³ per atom, 4.02 g/cm³", "Neighbours: Li has 4 Se (2 at 2.55 and 2 at 2.78 Å) [LiSe₄, with angles of 86, 119 and 123°]. Eu has 6 Se (4 at 3.07 and 2 at 3.32 Å). P has 4 Se (2 at 2.23, 1 at 2.26 and 1 at 2.32 Å). Se1 has 1 P at 2.32 Å, 2 Li at 2.78 Å and 2 Eu at 3.32 Å. Se2 has 1 P at 2.26 Å and 2 Eu at 3.07 Å. Se3 has 1 P at 2.23 Å, 1 Li at 2.55 Å and 1 Eu at 3.07 Å. The shortest Li–Eu distance is 3.72 Å.", "Formation energy: −0.866 eV per atom, from bcc Li (space group Im-3m), bcc Eu (space group Im-3m, antiferromagnetic in revPBE), black P (space group Cmce; measured enthalpies usually start from red P or else from white P, which lies higher) and trigonal Se (space group P3_121).", "Magnetism: antiferromagnetic, with no net moment. Spins are parallel out to 4.69 Å, and opposed in all of the Eu–Eu pairs at 6.73 Å and in all at 8.20 Å. The spins form alternating (010) layers, 5.2 Å apart. The moments within atomic spheres, whose radii are about 0.4 of each atom's shortest bond and so grow with it, are Eu ±6.81 μB.", "This is the lowest state found from 14 collinear starts. On the structure relaxed from parallel spins, rougher runs with fewer k-points give the states these energies in meV per Eu, by the share of Eu–Eu pairs that are opposed: this order (none at 4.69 Å and all at 6.73 Å), −2.4; half at 4.69 Å and half at 6.73 Å, −1.8; half at 4.69 Å and all at 6.73 Å, −1.5; none at 4.69 Å and half at 6.73 Å, −1.4; all at 4.69 Å and none at 6.73 Å, −1.3; parallel, 0. With the full k-points, and relaxed only where that promised a gain, this state lies 2.3 meV per Eu below parallel spins. Relaxing this order promised next to no gain, so its structure is the one to which the parallel start relaxed. The list leaves out further states, from −0.9 up.", "Band gap (revPBE): 0.19 eV, direct. That is in the zone of the magnetic cell, which is twice as large as the crystal's primitive cell and folds its bands."]}, "run_times": {"this_calculation": ["revPBE single point, 6 runs (14 atoms, spin-polarised): from 21 s to 64 s (both of those: 96 k-points, light settings) on 4 vCPUs, summing to 3.8 min.", "revPBE single point, 14 runs (spin-polarised): from 22 s (28 atoms, 48 k-points, light settings) to 72 s (28 atoms, 120 k-points) on 16 vCPUs, summing to 8.4 min.", "revPBE relaxation, 4 runs (spin-polarised): from 26 s (14 atoms, 108 k-points, 2 steps) to 2.7 min (28 atoms, 54 k-points, 14 steps) on 16 vCPUs, summing to 5.3 min.", "revPBE single point with band energies, 2 runs (28 atoms, 120 k-points, spin-polarised): 72 s (bands at 27 k-points) and 4.2 min (bands at 67 k-points) on 16 vCPUs (AMD EPYC).", "Together these used 5.3 vCPU-hours."]}}